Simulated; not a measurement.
{"film": "amorphous MgAl₂O₄", "guest": "Co", "charge": "+1", "method": "Plane-wave PAW DFT in our DFT code, at Γ, in fixed periodic cells with one added atom of the guest. Many starts were proposed by a learned potential, and r²SCAN found every structure here, with a cutoff of 330 eV, coarse grids and a held total spin. Energies are single points at those structures, with a free spin and the program's search for lower electronic states, in r²SCAN, r²SCAN+rVV10 and PBEsol at 570 eV, and in HSE06 and DD-PBE0 at 510 eV. (The cutoffs are smooth, and the program's warnings quote their upper ends, 10% higher.) Another method may prefer another site, spin or path than r²SCAN's. DD-PBE0 is PBE0 with 1/ε∞ of exact exchange, here 0.36. A full shell with a wide gap was tested for a magnetic state only in r²SCAN. There is no spin–orbit coupling, and no thermal or zero-point term. A cell's highest filled and lowest empty Kohn–Sham levels are given where they lie at the guest, shifted for its images, which can put them outside the gap.", "cells": "The film is modelled by 6 periodic cells, with no surface, which were chosen from 8 for a low energy and a wide gap. First the learned potential PET-MAD-S 1.6 quenched them from the melt at a median rate of about 60 K/ps, with springs to keep hot anions from pairing. r²SCAN, in an earlier build of our DFT code, then aged each by keeping whichever of over 100 local disturbances lowered it, and r²SCAN+rVV10 relaxed it to zero stress. This record uses 2 of them.", "check_against_measurements": "This film and charge haven't been checked. In the method's main check, which it missed, singly charged ions' barriers in SiO₂ and As₂Se₃ were about a quarter too low. Six looser comparisons were from 56% too low to 31% too high, and four disputed or doubtful measurements were missed by factors of 2 to 9.", "known_errors": "Cells' barriers scatter by a median 21% of their mean. A missed chain leaves a barrier too high, and a missed site too low. Searched twice as hard from another seed, 11 barriers under 2.8 eV moved by a mean of 7% (37% at worst). Higher ones are usually too high: 11 moved by a mean of 12% (39% at worst), mostly downwards. The RPA, at r²SCAN's structures, differed from 113 full shells' barriers by a mean of 4%, and VASP's r²SCAN from 14 barriers by 1%. In cells four times as large, 9 barriers at charge +1 moved by a mean of 1.4%, and 3 other saddles weren't found again. Real films have rarer and deeper traps, and other defects, than a few small cells do.", "film_alone": {"atoms_in_a_cell": {"Al": 30, "Mg": 15, "O": 60}, "density_g_per_cm3": 3.11, "r²SCAN_permittivity_at_Γ_as_a_median_of_three_cells": {"static": 8.49, "optical": 2.79}, "gap_at_Γ_eV": {"r²SCAN": 4.29, "r²SCAN+rVV10": 4.22, "PBEsol": 3.54, "HSE06": 5.33, "DD-PBE0": 7.17}}, "definitions": "A cell's barrier is the highest top on the lowest chain of hops found that takes the guest from its lowest site to a site at least 10 Å away, and counts from the lowest site. The search, in r²SCAN, pulled the guest from the low sites in many directions, ran elastic bands between some of them, converged the saddles that mattered, and relaxed to both sides of each. The other methods were run only at the first site and r²SCAN's one or two highest tops, so they can miss their own highest. It's that atom's own barrier, with no field and no other defect. The charge is the whole cell's, and the barrier has no correction for its images. The film's strain energy is that of its atoms as they stand, with the guest taken away, over the untouched film. Its lasting change compares the last site with the first, each emptied and relaxed. Two of the film's atoms count as bonded up to 0.33 Å over their covalent radii's sum, unless both are Si, Ge, B or P and they share two or more N, O or C neighbours. A bond is listed as broken or made only if their distance also changes by over 0.5 Å, and a metal's contacts with metals, Si or Ge aren't listed.", "this_charge's_mean_energy_over_the_stablest_at_mid-gap_eV": {"r²SCAN": 0.19, "HSE06": 0.73}, "mean_barrier_eV": {"r²SCAN": 1.8, "r²SCAN+rVV10": 1.83, "PBEsol": 1.65, "HSE06": 1.72, "DD-PBE0": 1.68}, "methods_spread_percent_of_r²SCAN's": 10, "methods_agree_on_the_cells'_order": true, "rates": {"about": "log₁₀ of the rate a second of such a move, from each method's mean barrier, with an assumed prefactor of 10¹³ a second, no field, and the film and the charge unchanged. An error of 0.2 eV is 1.5 powers of ten at 400 °C.", "100 °C": {"r²SCAN": -11.3, "r²SCAN+rVV10": -11.7, "PBEsol": -9.3, "HSE06": -10.2, "DD-PBE0": -9.7, "r²SCAN's_slowest_and_fastest_cells": [-16.4, -6.3]}, "400 °C": {"r²SCAN": -0.5, "r²SCAN+rVV10": -0.7, "PBEsol": 0.6, "HSE06": 0.1, "DD-PBE0": 0.4, "r²SCAN's_slowest_and_fastest_cells": [-3.3, 2.3]}}, "by_cell": {"cell 1": {"search": "214 pulls and 11 bands met 77 sites and 12 converged saddles, in 5,928 force calls, of which the last 3,866 gained little or nothing.", "barrier_eV": {"r²SCAN": 2.17, "r²SCAN+rVV10": 2.22, "PBEsol": 2.17, "HSE06": 1.99, "DD-PBE0": 1.88}, "r²SCAN": {"lowest_site": {"film's_bonds_changed": {"broken": {"Mg–O": 1}}, "neighbours_Å": "O 1.97, O 1.98, O 2.16, Al 2.67", "guest's_Bader_charge_e": 0.67, "cell's_moment_μB": 2.0, "guest's_Hirshfeld_moment_μB": 1.91, "highest_filled_level": {"over_the_film's_valence_edge_eV": 1.76, "share_on_the_guest": 0.88}, "film's_strain_energy_eV": 0.74, "atoms_within_3.6_Å_of_the_guest_xyz": "O 0.50 1.90 -0.12; O -0.81 -1.16 1.38; O -1.63 -0.88 -1.12; O 2.24 -0.80 1.18; Al 2.40 -0.94 -0.67; Al -0.86 2.21 -1.31; Al -2.03 -2.11 0.45; O -2.35 1.84 -0.20; Al -1.13 -0.09 2.78; Al -2.94 0.26 -0.70; Mg 0.94 -1.98 2.11; O 1.77 -1.07 -2.40; O 2.87 0.79 -1.07; O -1.47 1.15 -2.58; Al 2.26 2.23 -0.36; O 1.62 -2.71 -0.58; Mg -0.09 2.85 1.53; Al -1.28 -0.62 -2.95; O -1.10 1.63 2.67"}, "highest_top": {"distance_from_the_lowest_site_Å": 3.1, "film's_bonds_changed_since_then": {"broken": {"Mg–O": 2}, "made": {"Al–O": 1, "Mg–O": 1}}, "neighbours_Å": "O 1.99, O 2.00, O 2.05, O 2.28, O 2.32, Al 2.33, Al 2.48", "guest's_Bader_charge_e": 0.66, "cell's_moment_μB": 2.0, "guest's_Hirshfeld_moment_μB": 1.82, "highest_filled_level": {"over_the_film's_valence_edge_eV": 2.43, "share_on_the_guest": 0.88}, "film's_strain_energy_eV": 1.83, "atoms_within_3.6_Å_of_the_guest_xyz": "O -0.30 0.06 -1.97; O -0.07 2.00 0.01; O -0.31 -1.95 0.56; O 1.87 -0.56 1.17; O -0.70 0.28 2.19; Al 0.38 -1.14 2.00; Al -0.45 -1.78 -1.67; Al -0.99 1.68 -1.64; Al -0.20 1.94 1.79; Al 2.32 -1.88 0.08; O 1.32 -2.28 -1.42; O -2.55 1.28 -0.97; Mg -2.10 -2.53 1.05"}, "hops": [{"top_eV": 1.36, "top_is": "the highest point of a pull or a band, as no saddle converged", "neighbours_at_the_top_Å": "O 1.80, O 1.81, Mg 2.51", "next_site_eV": 0.17, "neighbours_there_Å": "O 1.91, O 1.92, O 2.24, Al 2.61", "guest_moves_Å": 0.4, "film's_largest_move_Å": 0.7, "lesser_sites_passed": 4}, {"top_eV": 2.17, "neighbours_at_the_top_Å": "O 1.99, O 2.00, O 2.05, O 2.28, O 2.32, Al 2.33, Al 2.48", "next_site_eV": 0.2, "neighbours_there_Å": "O 1.94, O 2.06, O 2.12, O 2.24", "guest_moves_Å": 4.4, "film's_largest_move_Å": 0.2}, {"top_eV": 2.15, "neighbours_at_the_top_Å": "O 2.08, O 2.16, O 2.16, O 2.31, Mg 2.45, Mg 2.51, Al 2.55", "next_site_eV": 0.89, "neighbours_there_Å": "O 1.79, O 1.96, O 2.20, O 2.45, Mg 2.50", "guest_moves_Å": 3.4, "film's_largest_move_Å": 1.1}, {"top_eV": 1.35, "neighbours_at_the_top_Å": "O 1.79, O 1.89, O 2.41, Mg 2.58", "next_site_eV": 0.0, "neighbours_there_Å": "O 1.97, O 1.98, O 2.16, Al 2.67", "guest_moves_Å": 3.7, "film's_largest_move_Å": 1.2, "lesser_sites_passed": 3}], "film's_bonds_changed_at_the_end": "none", "lasting_change_in_the_film_eV": 0.0}}, "cell 2": {"search": "228 pulls and 20 bands met 53 sites and 7 converged saddles, in 4,986 force calls, of which the last 3,873 gained little or nothing.", "barrier_eV": {"r²SCAN": 1.43, "r²SCAN+rVV10": 1.44, "PBEsol": 1.13, "HSE06": 1.46, "DD-PBE0": 1.47}, "r²SCAN": {"lowest_site": {"film's_bonds_changed": "none", "neighbours_Å": "O 2.07, O 2.12, O 2.21, O 2.38", "guest's_Bader_charge_e": 0.74, "cell's_moment_μB": 2.0, "guest's_Hirshfeld_moment_μB": 1.93, "highest_filled_level": {"over_the_film's_valence_edge_eV": 2.38, "share_on_the_guest": 0.92}, "film's_strain_energy_eV": 0.79, "atoms_within_3.6_Å_of_the_guest_xyz": "O 1.83 0.96 -0.02; O -2.11 0.22 -0.06; O 0.33 0.02 2.18; O -0.57 -0.54 -2.25; Al -1.99 0.39 -1.82; Al 1.34 2.69 0.03; Mg 2.31 0.48 1.93; O 0.02 2.91 1.18; Al -0.18 1.81 2.61; Mg -2.67 -1.73 0.19; Al -2.67 1.65 0.89; Al -0.82 -1.09 2.97; Al 2.81 0.71 -1.54; O 2.04 -0.42 -2.56; O -1.91 1.31 2.40; O -1.90 -2.13 1.95; Al -0.73 -2.31 -2.55; O 0.87 3.01 -1.62; O -1.94 2.10 -2.08"}, "highest_top": {"distance_from_the_lowest_site_Å": 3.4, "film's_bonds_changed_since_then": {"broken": {"Mg–O": 2}, "made": {"Mg–O": 2}}, "neighbours_Å": "O 1.78, O 1.82, Mg 2.47, O 2.50", "guest's_Bader_charge_e": 0.61, "cell's_moment_μB": 2.0, "guest's_Hirshfeld_moment_μB": 1.88, "highest_filled_level": {"over_the_film's_valence_edge_eV": 1.88, "share_on_the_guest": 0.8}, "film's_strain_energy_eV": 2.44, "atoms_within_3.6_Å_of_the_guest_xyz": "O 0.90 -0.98 1.19; O -0.42 1.46 -1.00; Mg -0.73 -1.52 -1.81; Al 0.41 2.44 0.18; O 1.13 -0.92 -2.04; Al 2.04 0.35 1.59; O -2.06 -1.88 -0.39; O 2.01 1.85 0.74; Al -1.79 1.42 -2.11; Al 0.35 -1.31 2.89; O -0.46 2.70 1.69; Al -1.53 -2.74 1.07; O -3.07 0.98 -0.78; O -1.93 -0.33 -2.76; O 1.10 0.43 3.19; Al -3.33 -0.74 -0.84; O -1.21 -2.04 2.65; O -0.01 -3.54 0.59"}, "hops": [{"top_eV": 1.43, "neighbours_at_the_top_Å": "O 1.78, O 1.82, Mg 2.47, O 2.50", "next_site_eV": 0.23, "neighbours_there_Å": "O 1.87, O 1.90, O 2.08", "guest_moves_Å": 5.8, "film's_largest_move_Å": 0.6, "lesser_sites_passed": 3}, {"top_eV": 1.24, "neighbours_at_the_top_Å": "O 1.97, O 2.04, O 2.13, Al 2.42, O 2.45, Mg 2.55", "next_site_eV": 0.49, "neighbours_there_Å": "O 1.99, O 2.12, O 2.18, O 2.26, Mg 2.59", "guest_moves_Å": 3.8, "film's_largest_move_Å": 0.5}, {"top_eV": 1.0, "neighbours_at_the_top_Å": "O 2.03, O 2.05, O 2.26, Al 2.43, O 2.49", "next_site_eV": 0.77, "neighbours_there_Å": "O 2.08, O 2.14, O 2.22, O 2.23, O 2.44, Al 2.49, Al 2.49", "guest_moves_Å": 2.1, "film's_largest_move_Å": 0.3, "lesser_sites_passed": 1}], "film's_bonds_changed_at_the_end": "none", "lasting_change_in_the_film_eV": 0.0}}}, "run_times": ["further relaxations at one charge, in r²SCAN at the searches' cutoff, in our DFT code, 2 runs (106 atoms): 109 to 139 s each on one H100.", "a stretch of the search for hops, in r²SCAN at the searches' cutoff, in our DFT code, 2 runs (106 atoms): 1,600 to 1,751 s each on one H100.", "single points in r²SCAN, with the search for lower states, in our DFT code, 6 runs (105 to 106 atoms): 29 to 684 s each on 8 vCPUs (AMD EPYC 9755).", "single points in r²SCAN, then r²SCAN+rVV10, then PBEsol, with the search for lower states, in our DFT code, 6 runs (106 atoms): 176 to 349 s each on 8 vCPUs (AMD EPYC 9755).", "single points in HSE06, then DD-PBE0, with the search for lower states, in our DFT code, 6 runs (106 atoms): 39 to 62 s each on one H100.", "relaxations of the film with the guest taken out, in r²SCAN at the searches' cutoff, in our DFT code, 2 runs (105 atoms): 81 to 104 s each on 4 vCPUs (AMD EPYC 9755).", "bands that could complete a lower chain, in r²SCAN at the searches' cutoff, in our DFT code (106 atoms): 78 s on one H100."]}